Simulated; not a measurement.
{"property": "core-level binding energies and their shifts (XPS)", "surface": "bare Ge(100), with buckled dimers (p(2×2))", "species": "B2H6 (diborane), after a reaction on the surface. 1 of its B is bonded to 1 Ge of the surface; 1 of its H is bonded to 1 Ge of the surface. It has rearranged. Within the adsorbate 1 B–H bond opened.", "structure_from": "r²SCAN+rVV10 in our DFT code relaxed it, after a search with a learned potential. That search was for the whole adsorbate and met this product on the way, so other products may lie lower, and the barrier to it wasn't calculated. In that functional it lies at -0.68 eV from the clean slab and the free adsorbate.", "series": ["Core levels of the products of the adsorption of B2H6 on the bare (100) faces of group IV, changing the crystal", "Core levels of the products of the adsorption of B2H6 on Ge(100), changing how the surface is ended"], "slab": "The slab was cut from the bulk crystal, with 7 atomic layers and an H-capped back. The lowest 2 layers and their H are held. Here its cell has 56 Ge, 22 H and 2 B in all, on 1.28 nm², which makes 0.78 of the added species per nm². The p(2×2) buckling stands in for the real face's closely related c(4×2).", "definition": "A binding energy is the energy that takes one electron out of that atom's core shell, with the other electrons relaxed and the nuclei held, as in the main line of an X-ray photoelectron spectrum (XPS). It counts from the clean face's vacuum level, with the substrate's own lines held where they are on the clean face, as spectra are aligned in practice. A measured spectrum counts from the sample's Fermi level, and so lies several eV lower, so it's the distances between the lines here, the substrate's included, that compare with one. A shift is this line less the other, so that a positive one is a higher binding energy. Its initial-state part is the change in the depth of the shell's Kohn–Sham level without a hole, and its final-state part is the rest, which is negative where the hole is better screened. Satellites, multiplets and vibrations are left out.", "method": "Plane-wave PAW DFT in VASP 6.6.1, in r²SCAN, HSE06 and PBEsol, all on that one structure, with a cutoff of 450 eV, real-space projectors, Gaussian smearing of 0.05 eV, a shifted 2×2 mesh, and the Coulomb kernel cut off across the vacuum. The PAW files are Ge_d, H and B. Each energy is the difference of two self-consistent total energies, with and without the hole (ΔSCF). The hole is spherical and has no spin, and the rest of the core is frozen. The runs have no spin. The electron leaves the slab. Our own classical correction turns the thin slab, with a hole in every cell, into a thick solid with one hole. It treats the hole as a charge in a layered dielectric (after Komsa and Pasquarello, Phys. Rev. Lett. 110, 095505, 2013), whose permittivity is the slab's own answer to a field in r²SCAN. With a hole the bands' fillings are held, with few or no empty bands, so VASP's warnings of too few bands and of their order are expected. The energy is minimised until a step gains under 3 meV, or for at most 16 steps (twice, if those still gain over 30), in PBEsol from the ground state's orbitals, and then in each other functional from the last one's. That aims at the state which grows out of the ground state, though where the hole pulls an empty level down, electrons can drift into it. Ge's 3d shell is in the valence, so a hole in its 3p shell stands in for one in 3d. HSE06 took one point of that mesh, plus r²SCAN's change from there to the whole mesh. Charges are Bader's, from critic2, and count the hole's own. They're only a rough guide to a shift, since a hole makes its atom's basin swell, and the border between two atoms of one element moves easily. So a species' gain of Bader electrons overstates what the hole draws from the slab, most of all where its atom is bonded to the surface. A bond here is a distance within about 0.4 Å of the sum of two covalent radii.", "scale": "The calculation gives only differences, so each functional is made to match one measured line of each element, which no shift depends on: B 1s at 199.98 eV in BCl3 gas (as given by Beach, 1985); Ge 3d5/2 at 36.85 eV in GeH4 gas (our estimate from the unresolved doublet's 36.9 eV in Perry and Jolly, 1973, on a later calibration).", "known_errors": "Our lab check was on bare and ended faces of Si, Ge, diamond and SiC, small organic molecules on Si and Ge, and bare III–V faces. r²SCAN missed 31 measured shifts between two lines of one element in one sample by 0.12 eV on average, or 25% of their mean size (HSE06 by 0.12 eV and PBEsol by 0.14 eV), and by 0.6 at most, and had the right sign in 24 of the 25 of 0.2 eV or more. It missed 6 distances between lines of unlike elements by 0.17 eV on average, or 0.06% (HSE06 by 0.16 eV and PBEsol by 0.24 eV), and by 0.3 at most. In a change of those from one species or surface to another it missed by 0.23 eV, or 25% of the changes' mean size. That met our own marks. It had no case like this one, with such a species on this sort of substrate, so these values' errors may be larger. On the molecules by which we chose the PAW files, r²SCAN's shifts differed on average from those of all-electron PySCF, whose whole core relaxes, by 0.10 eV for B (3%; 5 molecules; 0.12 eV in the final-state part alone) and 0.04 eV for Ge (1%; 5 molecules; 0.10 eV in the final-state part alone). In tests on a few insulators and semiconductors, a line moved by 0.03 eV on average and 0.16 at most with the holes twice as far apart, at the same coverage (21 holes, in PBEsol); by 0.03 eV on average and 0.10 at most with a thicker slab (9 holes, in PBEsol); by 0.01 eV on average and 0.08 at most with a finer k-mesh (15 holes, in PBEsol); by 0.03 eV on average and 0.13 at most with a cutoff of 600 eV and exact projectors (9 holes, in r²SCAN). No shift of a surface species from a free molecule was checked against measurements, and such a one also has the error of the face's vacuum level. The lines are for this coverage, and include the field of the species in the other cells. In three PBEsol tests outside metals, a quarter of the coverage moved a line by 0.14 to 0.37 eV, or 14 to 27% of the species' change to the vacuum level. A line also depends on its structure: bonds 0.02 Å shorter moved one molecule's Hf 4f by 0.22 eV.", "substrate": {"about": "Its own lines are of a hole on one atom near the clean slab's middle, which is only 4 Å under its outermost atoms, moved by their initial-state shifts to the mean of that element's atoms there.", "binding_energy_eV": {"Ge 3d5/2": {"r²SCAN": 33.8, "HSE06": 33.82, "PBEsol": 33.82}}, "standard_deviation_of_those_atoms'_levels_in_r²SCAN_eV": {"Ge": 0.07}, "electronic_permittivity_in_the_slab's_middle_in_r²SCAN": 15.8, "change_of_the_vacuum_level_from_the_clean_face's_in_r²SCAN_eV": 0.32}, "lines": [{"line": "B 1s", "atom": "B1", "which_is": "B in B2H6, bonded to 3 H, and to Ge of the surface", "atoms_like_it_with_itself": 1, "bond_lengths_ang": {"H": [1.19, 1.2, 1.33], "surface Ge": [2.08]}, "height_over_the_clean_face's_outermost_heavy_atom_ang": 1.7, "binding_energy_eV": {"r²SCAN": 193.12, "HSE06": 192.95, "PBEsol": 193.36}, "shifts": [{"from": "free B2H6's B bonded to 4 H and B", "eV": {"r²SCAN": -3.68, "HSE06": -3.69, "PBEsol": -3.65}, "initial-state_part_in_r²SCAN_eV": -0.68, "final-state_part_in_r²SCAN_eV": -3.0}], "in_r²SCAN": {"bader_charge_without_and_with_the_hole_e": [1.35, -0.28], "species'_gain_of_bader_electrons_with_the_hole": 0.78, "correction_for_the_hole's_images_already_included_eV": 2.5}}, {"line": "B 1s", "atom": "B2", "which_is": "B in B2H6, bonded to 4 H", "atoms_like_it_with_itself": 1, "bond_lengths_ang": {"H": [1.19, 1.2, 1.29, 1.32]}, "height_over_the_clean_face's_outermost_heavy_atom_ang": 1.9, "binding_energy_eV": {"r²SCAN": 193.68, "HSE06": 193.55, "PBEsol": 193.82}, "shifts": [{"from": "free B2H6's B bonded to 4 H and B", "eV": {"r²SCAN": -3.12, "HSE06": -3.1, "PBEsol": -3.19}, "initial-state_part_in_r²SCAN_eV": -0.22, "final-state_part_in_r²SCAN_eV": -2.9}], "in_r²SCAN": {"bader_charge_without_and_with_the_hole_e": [1.74, -0.04], "species'_gain_of_bader_electrons_with_the_hole": 0.39, "correction_for_the_hole's_images_already_included_eV": 2.52}}, {"line": "Ge 3d5/2", "atom": "Ge3", "which_is": "surface Ge bonded to 3 Ge, and to B of the species", "atoms_like_it_with_itself": 1, "bond_lengths_ang": {"Ge": [2.45, 2.46, 2.48], "species B": [2.08]}, "height_over_the_clean_face's_outermost_heavy_atom_ang": -0.3, "binding_energy_eV": {"r²SCAN": 33.59, "HSE06": 33.63, "PBEsol": 33.63}, "shifts": [{"from": "the substrate's own line", "eV": {"r²SCAN": -0.21, "HSE06": -0.19, "PBEsol": -0.19}, "initial-state_part_in_r²SCAN_eV": -0.32, "final-state_part_in_r²SCAN_eV": 0.11}], "in_r²SCAN": {"bader_charge_without_and_with_the_hole_e": [0.11, -0.35], "correction_for_the_hole's_images_already_included_eV": 2.22}}, {"line": "Ge 3d5/2", "atom": "Ge4", "which_is": "surface Ge bonded to H and 3 Ge", "atoms_like_it_with_itself": 1, "bond_lengths_ang": {"H": [1.75], "Ge": [2.45, 2.46, 2.48]}, "height_over_the_clean_face's_outermost_heavy_atom_ang": -0.7, "binding_energy_eV": {"r²SCAN": 34.12, "HSE06": 34.19, "PBEsol": 34.1}, "shifts": [{"from": "the substrate's own line", "eV": {"r²SCAN": 0.32, "HSE06": 0.37, "PBEsol": 0.28}, "initial-state_part_in_r²SCAN_eV": 0.22, "final-state_part_in_r²SCAN_eV": 0.1}], "in_r²SCAN": {"bader_charge_without_and_with_the_hole_e": [0.21, -0.02], "correction_for_the_hole's_images_already_included_eV": 2.18}}], "agreement_of_the_functionals": {"shifts_whose_sign_they_agree_on": 4, "shifts_whose_sign_they_disagree_on": 0, "their_mean_span": "0.06 eV, or 3% of the shifts' mean size"}, "clean_face's_top_atoms'_binding_energies_in_r²SCAN_eV": ["Ge bonded to 3 Ge, 0.0 Å deep: 33.29", "Ge bonded to 4 Ge, 1.6 Å deep: 33.65", "Ge bonded to 3 Ge, 0.8 Å deep: 33.86"], "structure": {"about": "In Å, with z along the outward normal. The atoms with lines are numbered, and the rest of the species and the slab's nearest atoms follow.", "cell_ang": [[11.313, 0.0, 0.0], [0.0, 11.313, 0.0], [0.0, 0.0, 23.0]], "atoms": ["B1 0.00 0.00 0.00", "B2 1.92 -1.05 0.14", "Ge3 0.10 0.07 -2.08", "Ge4 1.86 -1.65 -2.42", "H -1.04 -0.50 0.33", "H 0.66 -1.08 0.41", "H 0.33 0.99 0.57", "H 2.49 -0.07 -0.21", "H 1.98 -2.04 -0.72", "H 2.35 -1.61 1.11", "Ge 3.88 -0.63 -3.36", "Ge -1.74 -0.83 -3.42", "Ge 1.03 1.93 -3.39", "Ge 0.84 -3.67 -3.37", "Ge 4.85 1.02 -1.72", "Ge -0.39 -2.25 -4.96", "Ge 2.45 0.60 -4.95"]}, "run_times": ["the ground state of a slab in VASP, in PBEsol and then r²SCAN, with its answer to a field (80 atoms): 1,225 s on 16 vCPUs (AMD EPYC).", "the ground state of a slab in VASP, in PBEsol and then r²SCAN and then HSE06 (80 atoms): 1,822 s on 16 vCPUs (Intel Xeon).", "a core hole of a slab in VASP, in PBEsol and then r²SCAN, 4 runs (80 atoms): 444 to 624 s each on 16 vCPUs (AMD EPYC, Intel Xeon).", "a core hole of a slab in VASP, in PBEsol and then r²SCAN and then HSE06, 4 runs (80 atoms): 1,154 to 1,591 s each on 16 vCPUs (AMD EPYC, Intel Xeon)."]}